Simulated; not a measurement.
{"title": "The residual resistivity of Ir (fcc) with Pd on sites of Ir, 2.9 for each 100 of all its sites", "composition, at.%": {"Ir": 97.1, "Pd": 2.9}, "the perfect crystal": "Ir (fcc), Fm-3m (225)", "series": ["The residual resistivity of Ir (fcc) with Pd on sites of Ir", "The residual resistivity of Ir (fcc) with defects, about 3 for each 100 of all the crystal's sites", "The residual resistivity of metals with Pd on sites of the host, about 3 for each 100 of all the crystal's sites"], "method": "The Kubo–Greenwood formula, summed by our own script on the levels and velocities of plane-wave PAW DFT in VASP 6.6.1, in r²SCAN, PBEsol and LDA, all on structures that PBEsol relaxed at 400 eV on 2×2×2 k-points. Each method has one self-consistent run on each cell, on 8 other inequivalent k-points, at 400 eV, with a Gaussian smearing of 0.1 eV and the PBE PAW datasets Pd and Ir. These cells have no spin, since PBEsol, begun with parallel moments, had kept none over 0.15 μB by the end of its relaxation, though its iterations can lose weak ones. A periodic cell conducts perfectly by itself, so each one's conductivity, as a mean over directions, was summed with an added scattering rate η of 0.1 to 0.5 eV (a Lorentzian's half width), and fitted to 1/(ρ + aη) + cη. The result is the cells' mean ρ, and the extrapolation is our own. The atoms are at rest, so it leaves out phonons, as well as grain boundaries, surfaces, spin–orbit coupling and localisation beyond the cell.", "structures found by": "Three supercells of different shapes each had 208 Ir sites. In each, 6 random Ir atoms were replaced by Pd. Each cell was shaken and relaxed on the learned potential PET-MAD, and PBEsol then relaxed its atoms and its cell. The disorder is frozen in, and wasn't annealed. We didn't calculate whether the crystal would hold so much, or would hold it in this form, so a real film may instead have other defects, clusters or a second phase.", "our tests": "We compared about 680 of our results with about 3 defects for each 100 sites, in PBEsol, with the dilute limit by another method and program, which they needn't match exactly. In hosts with ample carriers, about 530 defects with no spin gave a median of 0.99 times that limit, with four fifths between 0.78 and 1.22 times, and all between 0.3 and 2.5. Another 70 weak scatterers, whose limit is under 5 µΩ·cm, gave 0.8 to 2.3 times, and 34 that were run with spin 0.2 to 1.9. In semimetals and other hosts with few carriers, 46 gave 0.1 to 3.3 times. That leaves out the cases that we call unresolved and ten whose guests lay in another place, and no larger amount was compared. The functionals share these errors, so their spread is no bound on them.", "lab check": "This method narrowly passed its lab check on crystals. r²SCAN (or PBEsol, for three with moments) was off by a factor of 1.32 on average, where our limit for passing is 1.35, against the measured residual resistivities of 21 crystals with 2 to 26% of vacancies or solutes. It gave 0.6 to 1.3 times the measured value, but 3.5 times for one nitride whose perfect crystal is unstable. It put in the right order all ten pairs that differ only in amount, and whose measured values differ by over 20%. None had interstitials or exchanged atoms, and none was of NiAl, TiN, Ru, Mo, Rh or Ir.", "doubts": ["Spin–orbit coupling, which these values lack, raised the resistivity of a lone defect of their sort by 18% in our other runs."], "results": {"r²SCAN": {"the residual resistivity, in µΩ·cm": 4.1, "the same from each cell alone, µΩ·cm": [4.0, 4.5, 3.9], "the same from η of 0.2 to 0.6 eV, µΩ·cm": 4.5, "the same for the perfect crystal, which should give zero, µΩ·cm": 0.1, "states at the Fermi level, per eV and atom": 0.86, "the perfect crystal's states there": 0.81}, "PBEsol": {"the residual resistivity, in µΩ·cm": 4.0, "the same from each cell alone, µΩ·cm": [3.9, 4.4, 3.7], "the same from η of 0.2 to 0.6 eV, µΩ·cm": 4.4, "the same for the perfect crystal, which should give zero, µΩ·cm": 0.1, "states at the Fermi level, per eV and atom": 0.89, "the perfect crystal's states there": 0.84}, "LDA": {"the residual resistivity, in µΩ·cm": 3.9, "the same from each cell alone, µΩ·cm": [3.8, 4.3, 3.7], "the same from η of 0.2 to 0.6 eV, µΩ·cm": 4.3, "the same for the perfect crystal, which should give zero, µΩ·cm": 0.1, "states at the Fermi level, per eV and atom": 0.89, "the perfect crystal's states there": 0.84}}, "the methods' range, as % of their mean": 5, "the resistivity over the number of defects for each 100 of all the sites, µΩ·cm": {"r²SCAN": 1.4, "PBEsol": 1.4, "LDA": 1.4}, "each element's rough share of the states at the Fermi level within the atoms' spheres, in r²SCAN, %": {"Ir": 97, "Pd": 3}, "the relaxed cells, in PBEsol": {"density, g/cm³": 22.3, "the perfect crystal's density, g/cm³": 22.6, "swelling over the perfect crystal with as many sites, % by volume (unsure by 0.5 points or more)": 0.1, "the largest principal strain of any cell against the perfect crystal, at equal volumes, % (unsure by up to 2 points)": 0.1, "rms move of the atoms from their sites, Å": 0.01, "shortest and typical distance from an atom of the first element to the nearest of the second, Å": {"Pd–Pd": [2.71, 4.5], "Pd–Ir": [2.7, 2.72], "Ir–Ir": [2.66, 2.69]}}, "the first cell": {"vectors, Å": [[3.842, -9.586, 9.584], [3.834, -7.677, -11.507], [13.419, 5.747, 0.006]], "atoms, Å": [["Pd", 15.33, -0.02, -3.84], ["Pd", 11.51, -7.67, 7.66], ["Pd", 3.83, -1.92, -1.91], ["Pd", 11.51, 1.92, 1.93], ["Pd", 3.83, 0.0, 0.0], ["Pd", 3.83, -1.92, 1.91], ["Ir", 17.28, -3.83, -9.58], ["Ir", 17.27, -5.77, -7.65], ["Ir", 17.26, -7.68, -5.75], ["Ir", 15.34, -11.52, -3.84], ["Ir", 17.26, -9.6, -3.83], ["Ir", 19.18, -7.68, -3.83], ["Ir", 15.34, -13.42, -1.9], ["Ir", 17.26, -11.52, -1.92], ["Ir", 19.18, -9.59, -1.92], ["Ir", 11.51, -5.76, -9.6], ["Ir", 13.4, -3.83, -9.58], ["Ir", 15.34, -1.93, -9.58], ["Ir", 9.6, -9.6, -7.66], ["Ir", 11.5, -7.68, -7.67], ["Ir", 13.41, -5.76, -7.65], ["Ir", 15.34, -3.83, -7.65], ["Ir", 9.59, -11.51, -5.75], ["Ir", 11.5, -9.59, -5.75], ["Ir", 13.42, -7.68, -5.75], ["Ir", 15.34, -5.76, -5.76], ["Ir", 17.26, -3.85, -5.75], ["Ir", 9.59, -13.43, -3.84], ["Ir", 11.51, -11.51, -3.83], ["Ir", 13.42, -9.6, -3.84], ["Ir", 15.34, -7.68, -3.83], ["Ir", 17.25, -5.76, -3.83], ["Ir", 9.58, -15.33, -1.92], ["Ir", 11.51, -13.44, -1.92], ["Ir", 13.42, -11.51, -1.92], ["Ir", 15.34, -9.59, -1.92], ["Ir", 17.26, -7.68, -1.91], ["Ir", 15.35, -11.51, 0.0], ["Ir", 17.26, -9.59, 0.0], ["Ir", 19.18, -7.68, 0.0], ["Ir", 5.72, -7.67, -9.58], ["Ir", 7.67, -5.76, -9.57], ["Ir", 9.58, -3.84, -9.58], ["Ir", 5.74, -9.59, -7.66], ["Ir", 7.67, -7.67, -7.67], ["Ir", 9.59, -5.76, -7.67], ["Ir", 11.5, -3.84, -7.67], ["Ir", 13.42, -1.93, -7.67], ["Ir", 15.33, -0.01, -7.66], ["Ir", 5.75, -11.51, -5.76], ["Ir", 7.68, -9.59, -5.76], ["Ir", 9.59, -7.68, -5.75], ["Ir", 11.51, -5.76, -5.75], ["Ir", 13.42, -3.84, -5.75], ["Ir", 15.34, -1.94, -5.77], ["Ir", 7.67, -11.5, -3.84], ["Ir", 9.59, -9.6, -3.84], ["Ir", 11.51, -7.68, -3.83], ["Ir", 13.42, -5.76, -3.83], ["Ir", 15.34, -3.83, -3.83], ["Ir", 7.68, -13.43, -1.92], ["Ir", 9.59, -11.51, -1.92], ["Ir", 11.51, -9.59, -1.92], ["Ir", 13.42, -7.68, -1.92], ["Ir", 15.34, -5.76, -1.92], ["Ir", 17.26, -3.84, -1.91], ["Ir", 7.68, -15.34, 0.0], ["Ir", 9.59, -13.43, 0.0], ["Ir", 11.51, -11.51, 0.0], ["Ir", 13.43, -9.6, 0.0], ["Ir", 15.34, -7.68, 0.0], ["Ir", 17.26, -5.76, 0.0], ["Ir", 13.42, -11.51, 1.92], ["Ir", 15.35, -9.6, 1.91], ["Ir", 17.25, -7.68, 1.92], ["Ir", 3.84, -7.67, -7.67], ["Ir", 5.75, -5.75, -7.67], ["Ir", 7.67, -3.84, -7.67], ["Ir", 5.75, -7.68, -5.75], ["Ir", 7.67, -5.76, -5.75], ["Ir", 9.59, -3.84, -5.75], ["Ir", 11.5, -1.92, -5.75], ["Ir", 13.41, -0.01, -5.76], ["Ir", 5.75, -9.59, -3.83], ["Ir", 7.67, -7.68, -3.84], ["Ir", 9.6, -5.76, -3.84], ["Ir", 11.5, -3.83, -3.83], ["Ir", 13.41, -1.94, -3.83], ["Ir", 5.76, -11.52, -1.92], ["Ir", 7.67, -9.59, -1.92], ["Ir", 9.58, -7.67, -1.92], ["Ir", 11.5, -5.76, -1.92], ["Ir", 13.42, -3.84, -1.91], ["Ir", 15.34, -1.94, -1.9], ["Ir", 7.68, -11.51, 0.0], ["Ir", 9.59, -9.59, 0.0], ["Ir", 11.51, -7.68, 0.0], ["Ir", 13.42, -5.76, 0.0], ["Ir", 15.34, -3.84, 0.0], ["Ir", 7.68, -13.42, 1.91], ["Ir", 9.59, -11.51, 1.91], ["Ir", 11.51, -9.59, 1.91], ["Ir", 13.42, -7.67, 1.92], ["Ir", 15.34, -5.76, 1.92], ["Ir", 17.25, -3.84, 1.92], ["Ir", 13.42, -9.59, 3.84], ["Ir", 15.34, -7.68, 3.84], ["Ir", 17.26, -5.76, 3.84], ["Ir", 3.85, -5.75, -5.76], ["Ir", 5.75, -3.84, -5.75], ["Ir", 7.67, -1.92, -5.75], ["Ir", 3.85, -7.68, -3.83], ["Ir", 5.74, -5.76, -3.84], ["Ir", 7.67, -3.85, -3.84], ["Ir", 9.58, -1.92, -3.83], ["Ir", 11.51, -0.01, -3.83], ["Ir", 13.4, 1.92, -3.83], ["Ir", 5.76, -7.68, -1.92], ["Ir", 7.67, -5.76, -1.92], ["Ir", 9.59, -3.84, -1.92], ["Ir", 11.5, -1.92, -1.91], ["Ir", 13.41, 0.0, -1.9], ["Ir", 5.76, -9.6, 0.0], ["Ir", 7.67, -7.68, 0.0], ["Ir", 9.59, -5.76, 0.0], ["Ir", 11.5, -3.84, 0.0], ["Ir", 13.42, -1.93, 0.0], ["Ir", 15.34, -0.01, -0.01], ["Ir", 5.76, -11.51, 1.91], ["Ir", 7.67, -9.59, 1.91], ["Ir", 9.59, -7.67, 1.92], ["Ir", 11.51, -5.76, 1.92], ["Ir", 13.42, -3.84, 1.92], ["Ir", 15.34, -1.92, 1.92], ["Ir", 7.68, -11.51, 3.84], ["Ir", 9.59, -9.59, 3.83], ["Ir", 11.51, -7.67, 3.84], ["Ir", 13.42, -5.75, 3.83], ["Ir", 15.34, -3.84, 3.84], ["Ir", 13.44, -7.67, 5.74], ["Ir", 15.35, -5.76, 5.76], ["Ir", 17.26, -3.84, 5.76], ["Ir", 5.76, -13.41, 3.82], ["Ir", 3.84, -3.84, -3.84], ["Ir", 5.76, -1.93, -3.85], ["Ir", 7.66, -0.02, -3.85], ["Ir", 3.85, -5.74, -1.9], ["Ir", 5.77, -3.85, -1.92], ["Ir", 7.66, -1.91, -1.91], ["Ir", 9.6, -0.02, -1.92], ["Ir", 11.49, 1.91, -1.9], ["Ir", 13.43, 3.83, -1.91], ["Ir", 3.84, -7.68, 0.0], ["Ir", 5.75, -5.76, 0.0], ["Ir", 7.67, -3.84, 0.0], ["Ir", 9.59, -1.92, 0.0], ["Ir", 11.51, -0.01, -0.01], ["Ir", 13.43, 1.91, -0.01], ["Ir", 5.76, -7.67, 1.92], ["Ir", 7.67, -5.76, 1.92], ["Ir", 9.59, -3.84, 1.92], ["Ir", 11.51, -1.91, 1.92], ["Ir", 13.44, -0.02, 1.92], ["Ir", 5.76, -9.59, 3.83], ["Ir", 7.68, -7.68, 3.84], ["Ir", 9.59, -5.75, 3.83], ["Ir", 11.51, -3.84, 3.84], ["Ir", 13.42, -1.92, 3.84], ["Ir", 15.34, -0.01, 3.84], ["Ir", 5.75, -11.52, 5.73], ["Ir", 7.67, -9.58, 5.75], ["Ir", 9.58, -7.67, 5.74], ["Ir", 11.51, -5.74, 5.74], ["Ir", 13.43, -3.84, 5.75], ["Ir", 15.34, -1.92, 5.76], ["Ir", 13.43, -5.74, 7.67], ["Ir", 15.34, -3.84, 7.68], ["Ir", 1.91, -3.84, -1.91], ["Ir", 5.77, 0.0, -1.93], ["Ir", 3.84, -3.85, 0.0], ["Ir", 5.8, -1.94, 0.0], ["Ir", 7.66, -0.01, 0.01], ["Ir", 9.59, 1.92, 0.01], ["Ir", 11.5, 3.84, -0.01], ["Ir", 3.84, -5.74, 1.91], ["Ir", 5.77, -3.85, 1.92], ["Ir", 7.66, -1.91, 1.92], ["Ir", 9.58, -0.02, 1.92], ["Ir", 3.84, -7.67, 3.83], ["Ir", 5.76, -5.75, 3.83], ["Ir", 7.67, -3.84, 3.84], ["Ir", 9.58, -1.92, 3.83], ["Ir", 11.5, -0.02, 3.86], ["Ir", 5.75, -7.67, 5.75], ["Ir", 7.67, -5.76, 5.76], ["Ir", 9.59, -3.84, 5.75], ["Ir", 11.51, -1.92, 5.76], ["Ir", 5.73, -9.57, 7.65], ["Ir", 7.69, -7.67, 7.65], ["Ir", 9.58, -5.74, 7.67], ["Ir", 1.87, -1.94, 0.0], ["Ir", 5.75, 1.93, 0.01], ["Ir", 1.9, -3.85, 1.92], ["Ir", 5.78, 0.01, 1.93], ["Ir", 3.84, -3.85, 3.85], ["Ir", 3.84, -5.75, 5.75], ["Ir", 3.84, -7.67, 7.66], ["Ir", 3.84, -7.67, -11.5]]}, "run_times": ["relaxations with the learned potential PET-MAD, and not DFT, 4 runs (208 atoms): 28 to 33 s each on 4 vCPUs (AMD EPYC).", "PBEsol test for moments, in VASP, 3 runs (208 atoms): 4,131 to 4,487 s each on 32 vCPUs (AMD EPYC, Intel Xeon).", "PBEsol relaxation, in VASP, 4 runs (208 atoms): 1,807 to 2,532 s each on 32 vCPUs (AMD EPYC, Intel Xeon).", "r²SCAN single point with optical matrix elements, in VASP, 6 runs (208 atoms): 3,081 to 8,062 s each on 32 vCPUs (AMD EPYC, Intel Xeon).", "PBEsol single point with optical matrix elements, in VASP, 6 runs (208 atoms): 2,370 to 10,046 s each on 32 vCPUs (AMD EPYC).", "LDA single point with optical matrix elements, in VASP, 6 runs (208 atoms): 1,721 to 5,323 s each on 32 vCPUs (AMD EPYC, Intel Xeon)."]}